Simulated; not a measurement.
{"formula": "Co2Ge", "space_group": "Pnma", "property": "pair of antisites", "of": {"defect": "Co and Ge on each other's sites", "charge": 0}, "method": {"name": "r²SCAN supercell, relaxed in a fixed cell", "program": "dft", "known_error": "It wasn't checked against measurement; in seven tests a larger cell changed it by up to 0.34 eV, and may change it by more where the two atoms aren't neighbours or leave their sites."}, "notes": ["Those differ slightly, which adds to the error of any difference between the runs, and can by itself fail a check.", "Two nearby atoms of unlike elements, from among Co and Ge, were exchanged in a ferromagnetic supercell of 72 atoms that repeats every 9.5 Å, and all atoms were relaxed in the fixed cell.", "An element's sites are numbered in the order in which the structure lists them.", "The remaining notes are on the crystal's structure and ground state.", "r²SCAN puts the magnetic metals Cr, Fe and Co too low in energy beside many of their compounds, so one that has been made can seem unstable, most of all where that element is among its competing phases.", "r²SCAN can give a metal moments that are too large, or that the real one lacks, and can choose the wrong order."], "structure": {"cell": {"a": 4.988, "b": 3.819, "c": 7.144}, "sites": [["Co", "4c", 0.0365, 0.25, 0.2236], ["Co", "4c", 0.1743, 0.25, 0.5624], ["Ge", "4c", 0.2033, 0.25, 0.8954]], "relaxed_in": "r²SCAN", "starting_structure": "a calculated one from the Materials Project"}, "values": {"energy_to_exchange_two_nearby_atoms_eV": 1.14}, "ground_state": {"method": "r²SCAN", "program": "dft", "energy_above_hull_meV_per_atom": 81, "magnetic_order": "ferromagnetic"}, "notes_on_the_results": {"notes": ["The cheapest pair is Co1–Ge (2.41 Å), whose exchange takes 1.14 eV.", "The mean distance to the atoms that were nearest to each site goes from 2.56 to 2.58 Å with Ge on Co1's site (8 Co and 4 Ge, which end at 2.41 to 2.79 Å) and from 2.39 to 2.38 Å with Co on Ge's site (1 Ge and 6 Co, which end at 2.30 to 2.45 Å).", "The exchanged atoms' moments: Co +2.0 μB, against +1.2 on its own site. Each is counted in a sphere whose size follows the atom's shortest bond, so part of a change can come from that. It changes the crystal's net moment by +2.25 μB.", "A learned potential (PET-OMat) gave DFT its first guesses, and found no other low minimum by pushing the atoms around this pair, leaving aside any in which it goes back. Also relaxed: Co1–Ge (2.61 Å), 0.08 eV higher; Co2–Ge (2.33 Å), 0.16 eV higher; Co2–Ge (2.37 Å), 0.17 eV higher; Co1–Ge (2.49 Å), 0.19 eV higher; Co2–Ge (2.38 Å), 0.34 eV higher; Co2–Ge (2.66 Å), 0.80 eV higher. Part of that comparison is only on the relaxation's coarser k-points."]}, "run_times": {"this_property": ["The learned potential PET-OMat, relaxations of a supercell with an antisite pair (72 atoms, 7 defect positions): 22 s on 16 vCPUs (Intel Xeon).", "r²SCAN relaxation in a fixed cell, 8 runs (72 atoms, 24 k-points, spin-polarised, 5 steps): 5.2 to 6.5 min each on 16 vCPUs (AMD EPYC), summing to 46 min.", "r²SCAN single point, 7 runs (spin-polarised): from 28 s (12 atoms, 144 k-points) to 9.6 min (72 atoms, 24 k-points) on 16 vCPUs (AMD EPYC), summing to 36 min.", "r²SCAN single point, 2 runs (72 atoms, 180 k-points, spin-polarised): 30 min each on 32 vCPUs (Intel Xeon).", "r²SCAN single point, with its SCF unconverged, 2 runs (72 atoms, 24 k-points, spin-polarised): 51 to 52 min each on 16 vCPUs (AMD EPYC).", "r²SCAN single point, 2 runs (72 atoms, 24 k-points, spin-polarised): 52 to 62 min each on 32 vCPUs.", "Together these used 142 vCPU-hours.", "Its runs, timed or not, include those on the perfect crystal."]}}